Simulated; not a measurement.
{"formula": "PtZnGa", "space_group": "P4/nmm", "property": "electric field gradients and quadrupole couplings", "method": {"name": "r²SCAN", "program": "dft", "known_error": "In our tests on 74 crystals, 83 quadrupole couplings of various elements lay typically 10% from the measured ones, and within 25% four times in five, though small ones can be far off."}, "notes": ["Spin–orbit coupling is left out, which can move the gradients at and beside Pt. In our tests it moved some heavy elements' by next to nothing, and Bi's in Bi₂Se₃ by over half."], "caution": "Some of these results are doubtful; see the notes after them.", "values": {"sites": null}, "structure": {"origin_choice": 2, "cell": {"a": 4.192, "c": 5.899}, "sites": [["Pt", "2c", 0.25, 0.25, 0.2602], ["Zn", "2a", 0.75, 0.25, 0], ["Ga", "2b", 0.75, 0.25, 0.5]], "relaxed_in": "r²SCAN", "starting_structure": "a calculated one from the Alexandria database"}, "ground_state": {"method": "r²SCAN", "program": "dft", "energy_above_hull_meV_per_atom": 44, "magnetic_order": "none"}, "notes_on_the_results": {"notes": ["The gradients are for atoms at rest. Vzz is the tensor's principal value of largest size, in 10²¹ V/m², and η its asymmetry. None is given as a value, since a gradient at Pt didn't settle.", "The gradient at Pt didn't settle, since its Vzz of about +0.84 changes by 0.21 on a coarser mesh of k-points.", "Vzz at other sites: Zn −0.28, Ga −0.33.", "At another element's site that isn't called unsure, a coarser mesh of k-points may change the gradient by up to a quarter, or by 0.04 × 10²¹ V/m² where it is small.", "The remaining notes are on the crystal's structure and ground state.", "Another structure of this formula, one from Alexandria in space group P4_2/mmc, lies 9 meV per atom below the crystal."]}, "run_times": {"this_property": ["r²SCAN single point with electric field gradients (6 atoms, 3,872 k-points, 800 eV cutoff): 15 s on 16 vCPUs (AMD EPYC).", "r²SCAN single point with electric field gradients (6 atoms, 1,792 k-points, 800 eV cutoff): 32 s on 4 vCPUs (AMD EPYC).", "Together these used 6.1 vCPU-minutes."]}}